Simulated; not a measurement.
{"series": "The dislocations of ZnSe, each in its lowest form found", "what_changes": "the dislocation", "about": "These values are gathered from the members' own records, and the series may have further members that aren't given here. A pair of members is compared in the methods that have both. The methods disagree on it if two put it in opposite orders, each by more than any stated margin, and it's otherwise too close to tell if one is within that margin. Signs are counted likewise. A percentage is null where the mean size is within the margin. Agreement between methods doesn't show that they're right.", "quantities": [{"quantity": "the excess energy in that array, in eV for each Å of line", "methods_and_checks": ["Plane-wave PAW DFT, on periodic arrays of dislocations 1 to 4 nm apart. r²SCAN relaxed the structures, and the other methods are single points. This kind of calculation missed its check against measurements. Only 4 of 11 HSE06 level depths were within a factor of 1.5 (median error 61%), and those of partials in CdTe, ZnSe and GaN, which charge each other in these cells, were 680–850% too deep. r²SCAN matched 9 of 11 imaged forms, no better than guessing, missing AlN's edge and GaN's mixed core. Two spacings in CdTe were 1% and 11% too wide. Energies and bond lengths are unchecked."], "members": [{"member": "30° Shockley partial", "r²SCAN": 0.31, "HSE06": 0.299, "dielectric-dependent r²SCAN hybrid": 0.318}, {"member": "90° Shockley partial", "note": "A core is split or spread over 7 Å, so its parts lie nearer to the other dislocation than its middle does, and its energy depends on this cell more than a compact one's. In HSE06 the lowest form's Se core, which has taken electrons from the Zn core, narrows the gap by 1.46 eV, about 680% more than the 0.186 eV from luminescence (Worschech et al., 1999).", "r²SCAN": 0.506, "HSE06": 0.507, "dielectric-dependent r²SCAN hybrid": 0.524}, {"member": "perfect screw dislocation", "r²SCAN": 0.555, "HSE06": 0.536, "dielectric-dependent r²SCAN hybrid": 0.569}, {"member": "Frank partial of interstitial type", "r²SCAN": 0.911, "HSE06": 0.909, "dielectric-dependent r²SCAN hybrid": 0.948}, {"member": "Frank partial of vacancy type", "note": "A core is split or spread over 11 Å, so its parts lie nearer to the other dislocation than its middle does, and its energy depends on this cell more than a compact one's.", "r²SCAN": 0.845, "HSE06": 0.834, "dielectric-dependent r²SCAN hybrid": 0.876}, {"member": "perfect 60° dislocation", "note": "In r²SCAN this cell has little or no gap, so its energy and structure may depend on the few k-points along the line, and a hybrid's gap or moments there can be false. A core is split or spread over 16 Å, so its parts lie nearer to the other dislocation than its middle does, and its energy depends on this cell more than a compact one's. ", "r²SCAN": 0.765, "HSE06": 0.796, "dielectric-dependent r²SCAN hybrid": 0.82}, {"member": "Lomer edge dislocation", "note": "So whatever happens over about 5 Å from a core may owe more to the cell than to a lone dislocation.", "r²SCAN": 1.031, "HSE06": 1.012, "dielectric-dependent r²SCAN hybrid": 1.065}], "agreement": {"margin": 0.005, "all methods": {"on_each_member's_sign": {"agree": 7, "disagree": 0}, "on_each_pair's_order": {"agree": 21, "disagree": 0}}, "HSE06 against r²SCAN": {"on_each_member's_sign": {"agree": 7, "disagree": 0}, "on_each_pair's_order": {"agree": 21, "disagree": 0}, "mean_difference": -0.00429, "mean_absolute_difference_as_percent_of_the_mean_size": 1.9, "mean_absolute_difference_in_changes_between_members_as_percent_of_their_mean_size": 6.1}, "dielectric-dependent r²SCAN hybrid against r²SCAN": {"on_each_member's_sign": {"agree": 7, "disagree": 0}, "on_each_pair's_order": {"agree": 21, "disagree": 0}, "mean_difference": 0.0281, "mean_absolute_difference_as_percent_of_the_mean_size": 4.0, "mean_absolute_difference_in_changes_between_members_as_percent_of_their_mean_size": 6.2}}}, {"quantity": "how far the array's Kohn–Sham gap lies below the crystal's, in eV", "methods_and_checks": ["Plane-wave PAW DFT, on periodic arrays of dislocations 1 to 4 nm apart. r²SCAN relaxed the structures, and the other methods are single points. This kind of calculation missed its check against measurements. Only 4 of 11 HSE06 level depths were within a factor of 1.5 (median error 61%), and those of partials in CdTe, ZnSe and GaN, which charge each other in these cells, were 680–850% too deep. r²SCAN matched 9 of 11 imaged forms, no better than guessing, missing AlN's edge and GaN's mixed core. Two spacings in CdTe were 1% and 11% too wide. Energies and bond lengths are unchecked."], "members": [{"member": "30° Shockley partial", "r²SCAN": 0.67, "HSE06": 0.74, "dielectric-dependent r²SCAN hybrid": 0.76}, {"member": "90° Shockley partial", "note": "A core is split or spread over 7 Å, so its parts lie nearer to the other dislocation than its middle does, and its energy depends on this cell more than a compact one's. In HSE06 the lowest form's Se core, which has taken electrons from the Zn core, narrows the gap by 1.46 eV, about 680% more than the 0.186 eV from luminescence (Worschech et al., 1999).", "r²SCAN": 1.62, "HSE06": 1.79, "dielectric-dependent r²SCAN hybrid": 1.85}, {"member": "perfect screw dislocation", "r²SCAN": 0.22, "HSE06": 0.24, "dielectric-dependent r²SCAN hybrid": 0.25}, {"member": "Frank partial of interstitial type", "r²SCAN": 0.77, "HSE06": 0.84, "dielectric-dependent r²SCAN hybrid": 0.86}, {"member": "Frank partial of vacancy type", "note": "A core is split or spread over 11 Å, so its parts lie nearer to the other dislocation than its middle does, and its energy depends on this cell more than a compact one's.", "r²SCAN": 1.01, "HSE06": 1.12, "dielectric-dependent r²SCAN hybrid": 1.18}, {"member": "perfect 60° dislocation", "note": "In r²SCAN this cell has little or no gap, so its energy and structure may depend on the few k-points along the line, and a hybrid's gap or moments there can be false. A core is split or spread over 16 Å, so its parts lie nearer to the other dislocation than its middle does, and its energy depends on this cell more than a compact one's. ", "r²SCAN": 1.88, "HSE06": 2.34, "dielectric-dependent r²SCAN hybrid": 2.54}, {"member": "Lomer edge dislocation", "note": "So whatever happens over about 5 Å from a core may owe more to the cell than to a lone dislocation.", "r²SCAN": 1.48, "HSE06": 1.5, "dielectric-dependent r²SCAN hybrid": 1.64}], "agreement": {"margin": 0.03, "all methods": {"on_each_member's_sign": {"agree": 7, "disagree": 0}, "on_each_pair's_order": {"agree": 21, "disagree": 0}}, "HSE06 against r²SCAN": {"on_each_member's_sign": {"agree": 7, "disagree": 0}, "on_each_pair's_order": {"agree": 21, "disagree": 0}, "mean_difference": 0.131, "mean_absolute_difference_as_percent_of_the_mean_size": 12.0, "mean_absolute_difference_in_changes_between_members_as_percent_of_their_mean_size": 21.9}, "dielectric-dependent r²SCAN hybrid against r²SCAN": {"on_each_member's_sign": {"agree": 7, "disagree": 0}, "on_each_pair's_order": {"agree": 21, "disagree": 0}, "mean_difference": 0.204, "mean_absolute_difference_as_percent_of_the_mean_size": 18.7, "mean_absolute_difference_in_changes_between_members_as_percent_of_their_mean_size": 29.6}}}]}